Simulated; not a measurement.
{"formula": "NaCeSn2Br8", "space_group": "P2/m", "property": "magnetic ground state among collinear orders", "method": {"name": "r²SCAN+U (U = 1 eV on Ce)", "program": "dft", "known_error": "On oxides and halides of Ce and uranium we have tested it on only two measured magnets, which are too few to give its error."}, "notes": ["The moments are spins alone, and a site's is that within a sphere whose radius is about 0.4 of its atom's shortest bond.", "The values with spin–orbit coupling rest on a further run, with no atom moved and the spins started along c. All the others leave it out. A small change in Ce's spin doesn't show that the coupling matters little.", "The electrons with a U may settle in several states, and this is the lowest that a search found in this cell. The moment on Ce is the spin alone, without the orbital moment, which opposes the spin and is usually larger.", "In our tests on UO₂, CeO₂ and CeF₃, the gap in r²SCAN+U was about 1 to 3 eV too narrow (against the measured gaps in Chen and Kaltsoyannis, J. Phys. Chem. C 126, 11426, 2022; Lukens et al., Chemical Science, 2023; and Itoh et al., Journal of Luminescence, 2009)."], "caution": "Some of these results are doubtful; see the notes after them.", "values": {"magnetic_order": "ferromagnetic", "kind_of_order_is_decided_in_this_method": false, "net_moment_μB_per_formula_unit": 1.0, "magnetisation_T": 0.027, "site_moments_μB": {"Ce": 1.01}, "with_spin_orbit": {"sizes_of_spin_moments_μB": {"Ce": 1.0}, "net_spin_moment_μB_per_formula_unit": 0.99}, "without_it_on_the_same_k_points": {"sizes_of_spin_moments_μB": {"Ce": 1.01}, "net_spin_moment_μB_per_formula_unit": 1.0}}, "structure": {"cell": {"a": 6.77, "b": 8.775, "c": 7.144, "beta": 91.1}, "sites": [["Na", "1a", 0, 0, 0], ["Ce", "1b", 0, 0.5, 0], ["Sn", "2l", 0.5, 0.2395, 0.5], ["Br", "2m", 0.2645, 0, 0.6528], ["Br", "2n", 0.2407, 0.5, 0.665], ["Br", "4o", 0.2423, 0.2511, 0.1541]], "relaxed_in": "r²SCAN+U (U = 1 eV on Ce)", "starting_structure": "a calculated one from the Alexandria database"}, "ground_state": {"method": "r²SCAN+U", "program": "dft", "energy_above_hull_meV_per_atom": 35}, "notes_on_the_results": {"notes": ["The lowest orders that were compared lie within 1 meV per magnetic atom of each other, so in this method the crystal would order only below about 10 K, if at all, unless other pairs of spins couple more strongly.", "The magnetic order is undecided, since the lowest states are too close to rank with confidence. One of them has opposed spins and no net moment, and the values are for another.", "This is the lowest state found from nine collinear starts. With the full k-points, and relaxed only where that promised a gain, the best other state, in which the share of Ce–Ce pairs that are opposed is all at 6.77 Å, none at 7.14 Å and all at 8.77 Å, lies within 0.1 meV per Ce of it."]}}